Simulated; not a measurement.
{"formula": "Ru", "space_group": "P6_3/mmc", "property": "dilute substitutional solute", "of": {"solute": "Cu"}, "method": {"name": "r²SCAN supercell, relaxed in a fixed cell and corrected for its strain", "program": "dft", "known_error": "In pure non-magnetic metals, plain r²SCAN missed 22 measured heats of solution by 0.13 eV on average and up to 0.5, 32 changes of volume by 0.6 Å³ and up to 3.8, with transition metals' the worst, and 18 bindings with a vacancy by 0.07 eV and up to 0.2, and all three heats at saturation were 0.3 to 0.7 eV too high."}, "notes": ["One atom of Cu took the place of one of Ru in a supercell of 48 atoms that repeats every 9.4 Å, and the atoms were relaxed in the fixed cell.", "No site between the atoms was calculated. Each relaxation kept its starting symmetry, so a lower form with less would have been missed. Zero-point motion and the entropy of vibrations are left out."], "structure": {"cell": {"a": 2.704, "c": 4.261}, "sites": [["Ru", "2c", "1/3", "2/3", 0.25]], "relaxed_in": "r²SCAN", "starting_structure": "a measured one from the Crystallography Open Database"}, "values": {"replaces": "Ru", "heat_of_solution_from_its_element_eV": 0.95, "heat_of_solution_at_saturation_eV": 0.95, "change_of_volume_Å3_per_solute_atom": -1.2, "strongest_binding_with_a_neighbouring_vacancy_eV": 0.19}, "ground_state": {"method": "r²SCAN", "program": "dft", "energy_above_hull_meV_per_atom": 0, "magnetic_order": "none"}, "notes_on_the_results": {"notes": ["Its heat of solution is 0.95 eV, counted from fcc Cu (space group Fm-3m). None of the compounds of Cu that were calculated would form first, so the heat at saturation is the same. The higher that is, the less dissolves.", "Relaxing moves the nearest atoms: 12 Ru by 0.01 Å outwards on average. By the cell's stress and the host's bulk modulus, each atom of Cu would shrink the crystal by 1.2 Å³, or 9% of a mean atom's volume. The Cu has next to no moment.", "Its binding energy with a vacancy of Ru at 2.64 Å is 0.19 eV, so they attract. There the Cu moves 0.03 Å towards the empty site. With other neighbours it is 0.19 eV for Ru at 2.70 Å. Each is counted from the solute and the vacancy in cells of their own, with every cell corrected for its strain."]}, "run_times": {"this_property": ["Choice of a supercell: 3 s on 16 vCPUs (AMD EPYC).", "r²SCAN single point, 3 runs (2 atoms, 5,184 k-points): 7 to 11 s each on 4 vCPUs (AMD EPYC), summing to 25 s.", "r²SCAN single point, 10 runs: from 53 s (47 atoms, 3×3×3 k-mesh, spin-polarised) to 4.7 min (47 atoms, 6×6×6 k-mesh) on 16 vCPUs, summing to 22 min.", "r²SCAN relaxation in a fixed cell, 8 runs (3×3×3 k-mesh): from 23 s (48 atoms, 4 steps) to 65 s (47 atoms, 4 steps) on 16 vCPUs (AMD EPYC), summing to 6.1 min.", "Together these used 7.6 vCPU-hours.", "Its runs, timed or not, include those on the perfect crystal, but not any shared ones behind its elements' energies and its competing phases."]}}